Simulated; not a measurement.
{"formula": "HgCd4S5", "space_group": "R3m", "property": "band gap under pressure", "method": {"name": "r²SCAN+rVV10, from cells of slightly less and more volume with the shape and atoms relaxed, at 0 K", "program": "dft", "known_error": "In our tests of r²SCAN on nine mostly stiff crystals without moments, the gap's dE/d ln V was on average 1.0 eV from the measured one and its dE/dP 7 meV per GPa, though a soft crystal's error per GPa can be many times that."}, "notes": ["The slopes leave out spin–orbit coupling, which can change them.", "The remaining notes are on the crystal's structure and ground state.", "Without spin–orbit coupling, a narrow gap in r²SCAN+rVV10 of a compound of Sb, Te, Hg or Tl can be too wide as well as too narrow."], "values": {"gap_slope_with_pressure_meV_per_GPa": 29.1, "gap_slope_with_log_volume_eV": -1.83, "least_direct_gap_slope_with_log_volume_eV": -1.83, "hydrostatic_bulk_modulus_GPa": 62.9}, "structure": {"cell": {"a": 4.145, "c": 50.699}, "sites": [["Hg", "3a", 0, 0, 0], ["Cd", "3a", 0, 0, 0.1997], ["Cd", "3a", 0, 0, 0.3999], ["Cd", "3a", 0, 0, 0.5994], ["Cd", "3a", 0, 0, 0.7998], ["S", "3a", 0, 0, 0.0503], ["S", "3a", 0, 0, 0.2497], ["S", "3a", 0, 0, 0.45], ["S", "3a", 0, 0, 0.6494], ["S", "3a", 0, 0, 0.8498]], "relaxed_in": "r²SCAN+rVV10", "starting_structure": "a calculated one from the Alexandria database"}, "ground_state": {"method": "r²SCAN+rVV10", "program": "dft", "energy_above_hull_meV_per_atom": 12, "band_gap_eV": 0.92, "band_gap_with_spin_orbit_eV": 0.89, "magnetic_order": "none"}, "notes_on_the_results": {"notes": ["With 2% less and more volume (steps of 0.02 in ln V), and the shape and atoms relaxed, the pressure changes by +1.32 and −1.20 GPa, which is a bulk modulus of 62.9 GPa. Each 1% of volume changes a by 0.33% and c by 0.34%.", "The r²SCAN+rVV10 gap changes by +36 meV when squeezed and by −37 meV when stretched, so dE/d ln V is −1.83 eV and dE/dP is 29.1 meV per GPa.", "The gap stays direct, so the least direct gap has nearly the same slope."]}, "run_times": {"this_property": ["r²SCAN+rVV10 relaxation in a fixed cell, 5 runs (10 atoms, 196 k-points): from 12 s (2 steps) to 38 s (5 steps) on 16 vCPUs, summing to 2.0 min.", "r²SCAN+rVV10 single point with band energies, 3 runs (10 atoms, 121 k-points, bands at 25 k-points): 23 to 26 s each on 4 vCPUs (AMD EPYC), summing to 72 s.", "Together these used 37 vCPU-minutes."]}}